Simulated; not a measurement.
{"formula": "AgCd2WO6", "space_group": "C2/m", "property": "band gap", "method": {"name": "HSE06, without phonons or spin–orbit coupling, but for the values that name the coupling", "program": "dft", "known_error": "We have no test on such magnets, and in our tests on 44 magnetic insulators of 3d metals HSE06 missed the measured gap by 0.7 eV on average."}, "notes": ["Whether the gap is direct is judged in the zone of the magnetic cell, which is twice as large as the crystal's primitive cell and folds its bands.", "That is with the moments along c, and is only an estimate, since a magnet's band edges may be other states in the two methods.", "The remaining notes are on the crystal's structure and ground state.", "r²SCAN can choose the wrong magnetic order, or give one to a crystal that really has none."], "values": {"band_gap_eV": 1.87, "gap_type": "indirect", "least_direct_gap_eV": 2.01, "band_gap_with_spin_orbit_eV": 1.87, "sizes_of_the_largest_moments_within_atomic_spheres_μB": {"Ag": 0.49, "O": 0.1}}, "structure": {"cell": {"a": 10.269, "b": 5.517, "c": 5.205, "beta": 117.7}, "sites": [["Ag", "2a", 0, 0, 0], ["Cd", "4i", 0.2403, 0, 0.7015], ["W", "2d", 0, 0.5, 0.5], ["O", "4i", 0.3223, 0, 0.1571], ["O", "8j", 0.084, 0.2537, 0.3509]], "relaxed_in": "r²SCAN", "starting_structure": "a calculated one from the Alexandria database"}, "ground_state": {"method": "r²SCAN", "program": "dft", "energy_above_hull_meV_per_atom": 82, "band_gap_eV": 0.65, "band_gap_with_spin_orbit_eV": 0.65, "magnetic_order": "antiferromagnetic"}, "notes_on_the_results": {"notes": ["Spin–orbit coupling doesn't change the gap in r²SCAN on this structure, and so is taken not to change HSE06's."]}, "run_times": {"this_property": ["HSE06 single point with band energies (20 atoms, 32 k-points, bands at 8 k-points, spin-polarised): 3.7 min on 16 vCPUs (Intel Xeon)."]}}